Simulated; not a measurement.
{"formula": "La6SnGe2", "space_group": "Immm", "property": "relaxed structure and formation energy", "method": {"name": "r²SCAN", "program": "dft", "known_error": "On alloys and other crystals with few anions or none in our tests, it missed measured formation enthalpies by 0.05 eV per atom and volumes by 1.5% on average. Its competing phases and elements may have used any of our builds. Put on one zero, their energies agreed within 0.13 meV per atom in nine of ten, but about one magnetic run in fifty ended in another state."}, "notes": ["A learned potential took the relaxation's first steps, and DFT finished it. No distortion of lower symmetry was looked for, except any that an order of spins or orbitals brings, so the crystal may be unstable against one.", "The values with spin–orbit coupling rest on a further run, with no atom moved and the spins started along c. All the others leave it out.", "The hull is built from a list of measured and predicted phases of these elements, in the same method. Most of those were relaxed by a learned potential and then loosely by DFT, which in a few left the potential's cell as it was.", "The states at the Fermi level are averaged over about 0.1 eV.", "A label such as La1 counts that element's sites, in the structure's order.", "The formation energy is relative to double hcp La, grey Sn and diamond Ge.", "Our list of phases has no other structure of this formula, so none was compared.", "r²SCAN puts grey tin, the reference for Sn, about 0.1 eV per atom too far below white tin, the metal (against the real difference in Mehl et al., arXiv:2010.07168). So a metal's formation energy can be about 0.1 eV too high for each Sn atom, as our fit to measured intermetallics also finds, with a wide scatter. That changes its energy above the hull only where elemental Sn is a competing phase."], "caution": "Some of these results are doubtful; see the notes after them.", "values": {"formation_energy_eV_per_atom": -0.701, "energy_above_hull_meV_per_atom": 68, "cohesive_energy_eV_per_atom": 4.55, "band_gap_eV": 0.0, "states_at_fermi_level_per_eV_per_atom": 0.73, "unenhanced_sommerfeld_coefficient_mJ_per_K2_per_mol_of_atoms": 1.73, "density_g_per_cm3": 6.39, "volume_Å3_per_atom": 31.67, "magnetic_order": "ferromagnetic", "kind_of_order_is_decided_in_this_method": false, "net_moment_μB_per_formula_unit": 2.38, "formation_energy_with_spin_orbit_eV_per_atom": -0.703, "band_gap_with_spin_orbit_eV": 0.0, "states_at_fermi_level_with_spin_orbit_per_eV_per_atom": 0.74, "dimensions_of_bonding": 3, "is_polar": false, "nearest_neighbours_Å": {"Ge–Ge": 2.53, "La–Ge": 3.08, "La–Sn": 3.39}, "neighbours": {"La1": "2 Ge at 3.20 and 3.47 Å, 2 Sn at 3.40 and 3.55 Å and 8 La at 3.68 to 3.83 Å", "La2": "3 Ge (1 at 3.08 and 2 at 3.16 Å), 1 Sn at 3.50 Å and 10 La at 3.68 to 4.17 Å", "La3": "3 Ge (2 at 3.23 and 1 at 3.34 Å), 2 Sn at 3.39 and 3.92 Å and 9 La at 3.78 to 4.05 Å", "Sn1": "8 La (4 at 3.39 and 4 at 3.40 Å)", "Sn2": "12 La (4 at 3.50, 4 at 3.55 and 4 at 3.92 Å) [icosahedron]", "Ge1 and Ge2": "1 Ge at 2.53 to 2.65 Å and 8 La at 3.08 to 3.47 Å"}, "shortest_distances_of_other_pairs_Å": {"Sn–Ge": 3.89}, "lowest_mixture_of_other_formulas": [{"formula": "La7Ge3", "space_group": "P6_3mc", "share_of_atoms": 0.556, "formation_energy_eV_per_atom": -0.696, "structure_is_from": "Alexandria"}, {"formula": "La5Sn2Ge", "space_group": "Pnma", "share_of_atoms": 0.444, "formation_energy_eV_per_atom": -0.862, "structure_is_by_analogy": true}], "energy_above_that_mixture_meV_per_atom": 68}, "structure": {"cell": {"a": 9.933, "b": 10.426, "c": 11.01}, "sites": [["La", "8l", 0, 0.2032, 0.2418], ["La", "8m", 0.2903, 0, 0.3206], ["La", "8n", 0.2764, 0.1899, 0], ["Sn", "2a", 0, 0, 0], ["Sn", "2c", 0.5, 0.5, 0], ["Ge", "4g", 0, 0.373, 0], ["Ge", "4j", 0.5, 0, 0.1148]], "relaxed_in": "r²SCAN", "before_relaxation": {"source": "a calculated one from the Alexandria database", "space_group": "Immm", "cell": {"a": 10.034, "b": 10.407, "c": 10.83}, "sites": [["La", "8l", 0, 0.2038, 0.2463], ["La", "8m", 0.2899, 0, 0.3223], ["La", "8n", 0.2741, 0.1854, 0], ["Sn", "2a", 0, 0, 0], ["Sn", "2c", 0.5, 0.5, 0], ["Ge", "4g", 0, 0.3699, 0], ["Ge", "4j", 0.5, 0, 0.1169]]}}, "notes_on_the_results": {"notes": ["The magnetic order is undecided, since the lowest states are too close to rank with confidence. DFT often gives a metal weak moments that the real one lacks, so this one's may not be real."]}, "run_times": {"relaxation_and_ground_state": ["The learned potential PET-MAD, first guess at the structure, which DFT may not use (18 atoms): 12 s on 4 vCPUs (AMD EPYC).", "r²SCAN single point (18 atoms, 16 k-points, spin-polarised): 68 s on 4 vCPUs (Intel Xeon).", "r²SCAN single point, 28 runs: from 10 s (18 atoms, 96 k-points, light settings) to 4.9 min (18 atoms, 96 k-points, spin-polarised, light settings) on 16 vCPUs, summing to 46 min.", "r²SCAN relaxation, 2 runs (spin-polarised): 41 s (18 atoms, 72 k-points, 6 steps) and 5.9 min (36 atoms, 96 k-points, 5 steps) on 16 vCPUs.", "r²SCAN single point with band energies (18 atoms, 192 k-points, bands at 90 k-points, spin-polarised): 3.0 min on 16 vCPUs (Intel Xeon).", "r²SCAN single point with density of states (18 atoms, 32 k-points, 256-point k-mesh for the density of states, spin-polarised): 63 s on 16 vCPUs (Intel Xeon).", "r²SCAN+SOC single point with density of states (18 atoms, 32 k-points, 256-point k-mesh for the density of states): 3.7 min on 16 vCPUs (Intel Xeon).", "Together these used 16 vCPU-hours."]}}